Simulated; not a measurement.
{"formula": "K7SrGd2B15O30", "space_group": "R32", "property": "magnetic ground state among collinear orders", "method": {"name": "r²SCAN", "program": "dft", "known_error": "On compounds whose moments are Gd's in our tests, it told rightly whether a magnet has a net moment or is an antiferromagnet in 74 of 88, and gave a net moment to 14 of the 68 antiferromagnets. Its competing phases and elements may have used any of our builds. Put on one zero, their energies agreed within 0.13 meV per atom in nine of ten, but about one magnetic run in fifty ended in another state."}, "notes": ["The moments are spins alone, and a site's is that within a sphere whose radius is about 0.4 of its atom's shortest bond.", "This is the lowest state found from eight collinear starts.", "The gap in r²SCAN is typically 20 to 30% too narrow, by our tests."], "caution": "Some of these results are doubtful; see the notes after them.", "values": {"magnetic_order": "ferromagnetic", "kind_of_order_is_decided_in_this_method": false, "net_moment_μB_per_formula_unit": 14.0, "magnetisation_T": 0.21, "site_moments_μB": {"Gd": 6.84}}, "structure": {"cell": {"a": 13.175, "c": 15.469}, "sites": [["K", "3a", 0, 0, 0], ["K", "9d", 0.4867, 0, 0], ["K", "9e", 0.4651, 0, 0.5], ["Sr", "3b", 0, 0, 0.5], ["Gd", "6c", 0, 0, 0.2719], ["B", "9d", 0.746, 0, 0], ["B", "18f", 0.0799, 0.5478, 0.2829], ["B", "18f", 0.1, 0.8715, 0.1307], ["O", "18f", 0.004, 0.8136, 0.0773], ["O", "18f", 0.0055, 0.4739, 0.2182], ["O", "18f", 0.038, 0.5999, 0.339], ["O", "18f", 0.043, 0.1446, 0.622], ["O", "18f", 0.0599, 0.1653, 0.196]], "relaxed_in": "r²SCAN", "starting_structure": "a measured one from the Crystallography Open Database"}, "ground_state": {"method": "r²SCAN", "program": "dft", "energy_above_hull_meV_per_atom": 5}, "notes_on_the_results": {"notes": ["The magnetic order is undecided, since the lowest states are too close to rank with confidence. One of them has opposed spins and no net moment, and the values are for another. The spins lie 7.1 Å or more apart and hardly couple, so they would be paramagnetic at all but the lowest temperatures."]}}